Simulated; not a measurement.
{"material": "amorphous Nb₆₁Si₃₉ oxide", "nominal_atomic_percent": {"Nb": 18.46, "O": 69.74, "Si": 11.8}, "how_its_cells_were_made": "The learned potential PET-MAD-S 1.6 cooled 6 melts of about 98 atoms (starting temperature 3500 to 4300 K) at 78 to 95 K/ps, with its pressure corrected to DFT's, to 45% of their starting temperature, and then to 300 K in a few ps. VASP, in r²SCAN+rVV10 without spin, then relaxed each glass's atoms and volume at 0 K. Springs kept the hot anions from pairing. So fast a quench leaves more disorder than a real glass has, and the composition may really crystallise or unmix.", "cells": 6, "density": {"method": "The volume that VASP's r²SCAN+rVV10 gave after the learned potential's quench.", "known_error": "It was 4% from the measured density (root mean square) in 45 oxide glasses and dense films.", "caution": "Some of these results are doubtful; see the notes after them.", "g_per_cm3": 3.35, "notes_on_the_results": {"caution": ["In cell 6, 13% of the volume lies over 2.2 Å from any atom, where another cell of this glass has 3%. Such holes can put the density, the conductivity and the dielectric constants far under a dense film's."]}}, "thermal_conductivity": {"method": "Calculated by the harmonic theory of Allen and Feldman, in r²SCAN+rVV10 without spin, by our plane-wave PAW DFT code. That relaxed each cell's atoms again at its volume, to 0.003 eV/Å, and found its force constants by perturbation theory, at 500 eV and Γ. They were interpolated to 4×4×4 wavevectors, with the long-ranged forces of the Born charges. A mode's diffusivity sums its couplings to the others by the heat flux, and we gave that sum's delta function a Gaussian's standard deviation of 1.2 to 1.3 meV, which is four spacings of the lower half of the modes. The modes have Bose–Einstein statistics, and the structure is frozen at every temperature. Anharmonicity, the long free paths of sound waves, any electrons' heat and a film's interfaces are left out.", "known_error": "It usually reads low, and it failed its check on films. For about 55 bulk oxide glasses at room temperature, it gave a median 0.8 of the measured value, and 0.65 to 1.1 for eight in ten. About a quarter of those were measured as diffusivities, which we multiplied by our own heat capacities. For 19 oxide and nitride films the median was 0.8 too, but that range was 0.5 to 1.6, and it predicted the changes between one laboratory's films no better than assuming none. In–Zn and In–Ga–Zn oxides read 0.45 to 0.75, and no oxide of Hf or Zr could be checked. Other temperatures are nearly unchecked, and the cold values can be much lower still, as Si₃N₄'s was at 100 K.", "numerical_tests": "In tests on three to fourteen oxide cells each, other k-points, a higher cutoff or HSE06 moved the value at 300 K by under 2%. Twice the atoms moved Al₂O₃'s by 2%, and SiO₂'s by −1 ± 8%. VASP's force constants, with our own sum, agreed within 3% in two cells.", "cautions": ["Some of these results are doubtful; see the notes after them."], "at_300_k_w_per_m_k": 0.655, "its_standard_error_over_the_cells": 0.03, "by_cell_at_300_k_w_per_m_k": {"1": 0.71, "2": 0.683, "3": 0.654, "4": 0.692, "5": 0.658, "6": 0.532}, "thermal_diffusivity_at_300_k_mm2_per_s": 0.363, "by_temperature_w_per_m_k": {"100 K": 0.35, "150 K": 0.467, "200 K": 0.549, "250 K": 0.609, "300 K": 0.655, "400 K": 0.718, "500 K": 0.757, "600 K": 0.782}, "notes_on_the_results": {"cautions": ["In cells 1, 2 and 3, some interpolated modes away from Γ are imaginary, and are left out."]}}, "minimum_thermal_conductivity": {"method": "Cahill and Pohl's formula, for comparison, with the speeds of sound from Voigt's averages of VASP's r²SCAN+rVV10 elastic constants. For those a learned potential proposed how the ions follow a strain.", "known_error": "For about 75 oxides and nitrides, the value at 300 K was a median 1.0 times the measured one, and 0.7 to 1.6 for eight in ten. Such cells' Young's moduli average about a fifth under the measured ones, so the speeds are probably a tenth low.", "longitudinal_and_transverse_speeds_km_per_s": [4.17, 2.46], "at_300_k_w_per_m_k": 0.75, "at_high_temperature_w_per_m_k": 0.8}, "thermodynamics": {"method": "Our harmonic sums over the same r²SCAN+rVV10 modes of our DFT code, at constant volume.", "known_error": "They weren't checked against measurements. They leave out anharmonicity, expansion, the glass transition and the configurational entropy.", "heat_capacity_j_per_g_k": {"100 K": 0.217, "150 K": 0.327, "200 K": 0.414, "250 K": 0.484, "300 K": 0.538, "400 K": 0.615, "500 K": 0.664, "600 K": 0.696}, "vibrational_entropy_at_300_k_j_per_k_and_mole_of_atoms": 17.8, "zero_point_energy_mev_per_atom": 83.6}, "vibrations": {"method": "Our sums over the same harmonic r²SCAN+rVV10 modes and Allen–Feldman diffusivities of our DFT code, with the cells pooled. A participation ratio is 1 where all atoms share a mode's energy equally.", "known_error": "They weren't checked against measurements. In four cells of various glasses, VASP's wavenumbers agreed within about 5 cm⁻¹ (root mean square). So small a cell describes the lowest band poorly, and overstates a localised mode's participation ratio.", "columns": ["per cent of the modes", "their mean diffusivity in mm²/s", "per cent of the conductivity at 300 K", "their mean participation ratio at Γ", "per cent of the infrared intensity at Γ, by the Born charges of every cell"], "by_wavenumber_per_cm": {"0 to 100": [8.8, 0.659, 23.2, 0.34, 0.5], "100 to 200": [14.7, 0.473, 26.9, 0.43, 3.1], "200 to 300": [15.7, 0.357, 20.1, 0.43, 6.6], "300 to 400": [14.0, 0.27, 12.3, 0.39, 10.5], "400 to 500": [10.2, 0.193, 5.5, 0.29, 10.3], "500 to 600": [7.5, 0.201, 3.5, 0.21, 11.2], "600 to 700": [7.2, 0.219, 3.0, 0.21, 14.7], "700 to 800": [5.3, 0.254, 2.1, 0.19, 10.3], "800 to 900": [4.4, 0.248, 1.3, 0.17, 10.2], "900 to 1000": [5.5, 0.246, 1.2, 0.17, 13.4], "1000 to 1100": [4.4, 0.234, 0.7, 0.14, 6.6], "1100 to 1200": [1.9, 0.134, 0.1, 0.07, 2.2], "1200 to 1300": [0.2, 0.013, 0.0, 0.02, 0.4]}}, "dielectric_response": {"method": "Perturbation theory in r²SCAN+rVV10 by our DFT code, on a shifted 2×2×2 mesh, with the ions' part from the harmonic modes at Γ. One soft mode can dominate that part in a cell, so these are medians over every cell.", "known_error": "These weren't themselves checked against measurements. In 356 oxide cells both constants were a median 2% above those of a method in VASP, whose static constant erred by about 25% against measured oxides. That one was 1.6 to 1.8 times too high for five of nine films with much La or Zr, and only 0.4 to 0.6 of the four highest measured constants, those of Nb₂O₅, SrTa₂O₆, LaLuO₃ and a bismuth borate.", "electronic_dielectric_constant": 3.4, "static_dielectric_constant": 12.8, "mean_born_charges_e": {"Nb": 5.54, "O": -2.12, "Si": 3.82}}, "run_times": ["r²SCAN+rVV10 relaxation, perturbation theory with a field and Allen–Feldman sums in our DFT code, 6 runs (96 to 99 atoms): 466 to 967 s each on 16 vCPUs (AMD EPYC)."]}